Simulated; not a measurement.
{"formula": "W2Ir2PtB5", "space_group": "Imm2", "property": "optical response and colour of a metal", "method": {"name": "r²SCAN", "program": "dft", "known_error": "In our tests on 21 metals, its reflectance near 633 nm missed the measured one by 4 percentage points in the median, but by 19 to 28 in copper, TiN and AuAl₂, and in an earlier test by 38 in VN."}, "notes": ["The spectrum is that of independent particles, without local fields or spin–orbit coupling. The free electrons' damping isn't calculated, but taken as 0.1 eV. The transitions between bands are smeared by 0.1 eV, and their lifetimes, which would smooth peaks and dips, are left out.", "A reflectance is a flat surface's at normal incidence, and the colour is that of its mirror reflection in daylight. They and ε are means over polarisations. The film is free-standing and has that mean ε, and the sunlight is AM1.5G. The sphere is far smaller than the wavelength, and a value for a range is a mean over photon energy. The dip is the lowest clear local minimum from 390 to 750 nm, and its place is only rough.", "The lowest plasmon is taken as the first energy at which ε₁ rises through zero with an ε₂ under 2, or under 5 if that zero is sharp."], "structure": {"cell": {"a": 2.89, "b": 15.791, "c": 4.719}, "sites": [["W", "4d", 0, 0.3468, 0], ["Ir", "4d", 0, 0.0954, 0.0019], ["Pt", "2a", 0, 0, 0.4973], ["B", "2b", 0, 0.5, 0.6376], ["B", "4d", 0, 0.2215, 0.2012], ["B", "4d", 0, 0.2209, 0.8001]], "relaxed_in": "r²SCAN", "starting_structure": "a calculated one, made by putting other elements into a structure from the Materials Project or the Crystallography Open Database and relaxing it with the learned potential PET-OMat"}, "values": {"unscreened_plasma_energy_of_free_electrons_eV": 3.58, "least_unscreened_plasma_energy_over_polarisations_eV": 2.48, "polarisation_of_plasmon_and_onset": "along a", "lowest_plasmon_eV": null, "interband_onset_eV": null, "reflectance_percent": {"450 nm": 50, "550 nm": 47, "633 nm": 54, "650 nm": 55}, "permittivity_at_633_nm": {"ε1": 2.1, "ε2": 23}, "dip_in_reflectance": {"wavelength_nm": 530, "reflectance_percent": 46}, "interband_ε2": {"0.5 eV": 63, "0.75 eV": 47, "1 eV": 36, "1.25 eV": 28, "1.5 eV": 26, "2 eV": 22, "3 eV": 19, "5 eV": 11}, "colour_CIELAB": {"L*": 75, "a*": 5, "b*": -1, "C*": 5}, "sunlight_absorbed_by_an_opaque_piece_percent": 44, "daylight_through_a_10_nm_film_percent": 24, "width_of_hyperbolic_range_eV": 0.0, "absorption_of_a_small_sphere_in_water_um2_per_um3": {"400 to 700 nm": 12, "700 to 1350 nm": 4.9}, "mean_interband_ε2_from_800_to_2500_nm": 38}, "ground_state": {"method": "r²SCAN", "program": "dft", "energy_above_hull_meV_per_atom": 17, "magnetic_order": "none"}, "notes_on_the_results": {"notes": ["The free electrons' plasma energy is 3.58 eV (4.2 along a, 2.5 along b and 3.8 along c). The plasmon is given for light polarised along a, where the crystal conducts best. That polarisation's ε₁ first rises through zero at 1.36 eV, but with an ε₂ of 26 that is too damped to count as a plasmon. That polarisation has no plasmon up to 24 eV.", "For light polarised along a, the ε₂ of the transitions between bands is already over 1 at 0.3 eV, the lowest energy that is looked at, so no onset is given.", "At 633 nm, by axis, ε is 1.2 + 20i along a, 5.4 + 33i along b and −0.22 + 16i along c. Depending on the polarisation, it reflects 53% along a, 59% along b and 51% along c, a contrast of 8 points.", "The absorption of a small sphere of it in water has no strong, clear peak between 0.5 and 5 eV, but rises to 41 μm² per μm³ by 5 eV. The sphere's plasmon needs ε₁ near −3.5 and a small ε₂.", "From 5.18 eV to 7.04 eV, ε₁ is negative for one polarisation and positive for another, and that is the widest of several such stretches. But to count as hyperbolic it has to be larger in size than ε₂ in both, and no such range is 0.05 eV wide. Within that stretch it comes nearest at 5.89 eV, where ε is −1.3 + 9.1i along a, 0.02 + 11i along b and 1.3 + 9.6i along c."]}, "run_times": {"this_property": ["r²SCAN single point with independent-particle optics (10 atoms, 560 k-points, 140-point k-mesh for the optics, 110 bands, k·p interpolation between the k-points): 1.9 min on 4 vCPUs (AMD EPYC)."]}}